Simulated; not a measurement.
{"formula": "K2Na4Co2O5", "space_group": "P4_2/mnm", "property": "magnetic ground state among collinear orders", "method": {"name": "r²SCAN+U (U = 2.3 eV on Co)", "program": "dft", "known_error": "On oxides and halides with a U in our tests, it told rightly whether a magnet has a net moment or is an antiferromagnet in 158 of 184, missed measured ordered moments by 0.3 μB on average, and gave an order to 10 of 11 that really have none. Its competing phases and elements may have used one too. Put on one zero, their energies agreed within 0.13 meV per atom in nine of ten, but about one magnetic run in fifty ended in another state."}, "notes": ["The moments are spins alone, and a site's is that within a sphere whose radius is about 0.4 of its atom's shortest bond.", "A label such as O2 counts that element's sites, in the structure's order.", "In our tests on oxides, the gap in r²SCAN with a U missed measured ones by 0.5 eV on average, and was about as often too wide as too narrow."], "caution": "Some of these results are doubtful; see the notes after them.", "values": {"magnetic_order": "antiferromagnetic", "kind_of_order_is_decided_in_this_method": true, "net_moment_μB_per_formula_unit": 0.0, "site_moments_μB": {"Co": [2.32, -2.32], "O2": [0.16, -0.16]}, "list_of_orders": [{"order": "the ground state's order (spins opposed in all of the Co–Co pairs at 3.83 Å and all at 4.50 Å)", "energy_meV_per_magnetic_atom": -66}, {"order": "spins opposed in all of the Co–Co pairs at 3.83 Å and half at 4.50 Å", "energy_meV_per_magnetic_atom": -64}, {"order": "spins opposed in all of the Co–Co pairs at 3.83 Å and none at 4.50 Å", "energy_meV_per_magnetic_atom": -62}, {"order": "spins opposed in half of the Co–Co pairs at 3.83 Å and half at 4.50 Å", "energy_meV_per_magnetic_atom": -33}, {"order": "parallel spins", "energy_meV_per_magnetic_atom": 0}]}, "structure": {"cell": {"a": 6.289, "c": 10.316}, "sites": [["K", "4f", 0.3042, 0.3042, 0], ["Na", "4d", 0, 0.5, 0.25], ["Na", "4e", 0, 0, 0.2207], ["Co", "4g", 0.2139, 0.7861, 0], ["O", "2a", 0, 0, 0], ["O", "8j", 0.2158, 0.2158, 0.3358]], "relaxed_in": "r²SCAN+U (U = 2.3 eV on Co)", "starting_structure": "a measured one from the Crystallography Open Database"}, "ground_state": {"method": "r²SCAN+U", "program": "dft", "energy_above_hull_meV_per_atom": 0}, "notes_on_the_results": {"notes": ["By their coarse meshes of k-points, the list's energies can be several meV off.", "The lowest calculated mixture of competing phases rests on the fitted energy of Co, with which that metal's compounds are usually off by 0.1 eV for each of its atoms, and seldom by over 0.3. Alloys and other metal-rich compounds of Co are left out in r²SCAN+U, and one of them might lower the mixture.", "Spins are opposed in all of the Co–Co pairs at 3.80 Å and in all at 4.49 Å. The spins form alternating (100) layers, 3.1 Å apart. The pairs that O bridges at over 140° are Co–O–Co at 3.80 Å (180°), all opposed.", "This is the lowest state found from ten collinear starts. The list's distances and energies, per Co, are from rougher runs with fewer k-points, on the structure relaxed from parallel spins. With the two compared states relaxed and with the full k-points, this state lies 68 meV per Co below parallel spins. The list leaves out further states, from −4.9 up.", "The electrons with a U may settle in several states, and this is the lowest that a search found in this cell."]}}